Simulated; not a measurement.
{"material": "amorphous Ba₀.₉Ti₀.₁O₁.₁ on GaN", "family": "amorphous insulators on GaN and silicon carbide", "design": {"channel": "GaN", "host": "Ba", "guest": "Ti", "share": 0.1, "nitrogen": 0}, "what": "one cell of amorphous Ba₀.₉Ti₀.₁O₁.₁", "formula": "Ba39Ti4O47", "method": "Quenched from the melt with the learned potential PET-MAD, which also gave the vibrations, and relaxed with its cell in r²SCAN (our DFT code). The gap with vibrations is from one snapshot, so its difference from the gap at rest is noisy. A gap is at Γ. It passes over one filled level for every 20 anions, and up to as many empty ones that are spread over fewer than ten atoms. Our DFT code is version 0.2.0, and VASP is version 6.6.1, in our patched build r10. PET-MAD gives forces in two ways, as the gradient of its energy and by a quicker direct prediction, which needn't agree with it. This cell was quenched with the gradient, and the glasses in the method's own check against measurements with the direct forces. The optical permittivity is from r²SCAN in VASP.", "check_against_measurements": {"summary": "Barriers for holes were compared with 18 photoemission values from three groups, mostly of simple oxides on GaN. A change of insulator within one group's values was 0.63 eV off, against 1.03 eV for predicting no change, but among the metal oxides alone it was hardly better than predicting no change. Barriers for electrons failed the same check (1.6 eV off, no better than no change), and oxynitrides, the interface's own dipole and the other properties are unchecked.", "properties": {"barrier for holes": {"bar": "missed, with an error in a change of 0.63 eV, where 0.5 was allowed and predicting no change gives 1.03", "least_change_taken_as_resolved": "0.65 eV"}}, "failed": {"barrier for electrons": "an error in a change of 1.63 eV, against a bar of 0.50 and 1.60 for predicting no change"}}, "known_limit": "Against 12 measured cases on GaN and SiC, ten of this method's conduction edges were within about 0.8 eV, as often high as low. MgO's was about 3 eV too low, and that of an oxide of Al and Ti 1.5 eV too high. So a change in the barrier for electrons between insulators was no better than predicting none.", "caveats": ["By our own rule, a cell is partly crystallised if its cations' strongest Bragg peak is over half a perfect crystal's. Glassy ones have 0.15 to 0.4 of it, and some lie between.", "The hybrid's gaps of these glasses can miss those of real films by about 2 eV either way. Silica's is 9.9 eV against a measured 8.9 (Afanas'ev and Stesmans, 2000), and MgO's barriers on GaN are 2.3 eV for holes and 0.1 for electrons, against a measured 1.2 and 2.8 (Supardan and colleagues, 2019)."], "quench_ps": 13.8, "partly_crystallised": false, "density_g_cm3": 5.016, "optical_permittivity_zz": 3.541, "gap_ev": {"r2scan": 2.666, "hse06": 3.541, "dielectric_dependent_pbe0": 4.524, "dielectric_dependent_pbe0_with_vibrations": 4.225}, "cations": {"Ba": {"anions_around": 4.974, "median_bond_angstrom": 2.66}, "Ti": {"anions_around": 4.0, "median_bond_angstrom": 1.823}}, "largest_force_left_ev_angstrom": 0.03, "structure_from_learned_potential": {"lattice_angstrom": [[12.727, 0.0, 0.0], [0.0, 12.727, 0.0], [0.0, 0.0, 12.727]], "sites_fractional": [["Ba", 0.6462, 0.0851, 0.1065], ["Ba", 0.3084, 0.263, 0.0263], ["O", 0.2845, 0.1983, 0.2209], ["O", 0.0473, 0.911, 0.7336], ["Ba", 0.1831, 0.532, 0.5224], ["Ti", 0.1507, 0.8548, 0.6505], ["Ba", 0.2531, 0.7756, 0.3575], ["O", 0.621, 0.2497, 0.3047], ["Ba", 0.1082, 0.3148, 0.7519], ["Ba", 0.5074, 0.8296, 0.237], ["O", 0.9138, 0.6965, 0.2098], ["O", 0.167, 0.7151, 0.659], ["Ba", 0.7186, 0.283, 0.7914], ["Ba", 0.6965, 0.0146, 0.4017], ["O", 0.3275, 0.3832, 0.434], ["O", 0.5606, 0.0049, 0.2644], ["O", 0.0324, 0.9305, 0.2672], ["Ba", 0.476, 0.3883, 0.2799], ["O", 0.1174, 0.364, 0.1196], ["O", 0.4042, 0.7199, 0.4782], ["Ba", 0.3806, 0.7065, 0.7119], ["O", 0.5671, 0.6084, 0.6889], ["O", 0.64, 0.4653, 0.862], ["O", 0.986, 0.1711, 0.8267], ["O", 0.7549, 0.1601, 0.5732], ["O", 0.7717, 0.6369, 0.7997], ["O", 0.8348, 0.4253, 0.1601], ["O", 0.8044, 0.9816, 0.7503], ["Ba", 0.6305, 0.3004, 0.522], ["O", 0.5422, 0.2914, 0.7059], ["Ba", 0.8647, 0.7935, 0.7123], ["Ba", 0.9329, 0.2546, 0.0148], ["Ba", 0.2178, 0.0215, 0.1692], ["Ba", 0.1385, 0.5854, 0.7985], ["O", 0.0108, 0.1559, 0.2944], ["Ba", 0.0094, 0.5254, 0.2441], ["O", 0.008, 0.4284, 0.9232], ["O", 0.4826, 0.1217, 0.5299], ["O", 0.96, 0.4055, 0.3937], ["Ba", 0.6533, 0.4078, 0.0567], ["O", 0.3124, 0.5218, 0.6903], ["Ba", 0.6108, 0.7186, 0.9266], ["Ba", 0.4544, 0.5331, 0.5194], ["O", 0.3097, 0.9739, 0.3647], ["O", 0.2378, 0.4512, 0.9387], ["O", 0.2792, 0.9053, 0.6962], ["Ba", 0.7349, 0.5861, 0.2669], ["Ba", 0.6482, 0.7237, 0.5016], ["O", 0.6895, 0.6318, 0.077], ["O", 0.6118, 0.9064, 0.5516], ["O", 0.6881, 0.7867, 0.3139], ["O", 0.1057, 0.5919, 0.0534], ["O", 0.0554, 0.4844, 0.6611], ["Ba", 0.4273, 0.4178, 0.8213], ["O", 0.7379, 0.4436, 0.659], ["Ba", 0.6279, 0.0476, 0.6804], ["Ti", 0.6796, 0.5403, 0.7462], ["O", 0.2997, 0.7995, 0.1413], ["Ba", 0.3852, 0.8838, 0.9805], ["Ba", 0.1614, 0.3113, 0.3144], ["Ba", 0.8331, 0.2858, 0.3019], ["Ba", 0.9342, 0.9786, 0.9013], ["O", 0.0041, 0.0575, 0.0829], ["O", 0.5796, 0.8849, 0.046], ["Ba", 0.0643, 0.7831, 0.1074], ["O", 0.5958, 0.505, 0.3874], ["O", 0.2852, 0.0519, 0.99], ["Ti", 0.9619, 0.0451, 0.2181], ["Ba", 0.8971, 0.5071, 0.554], ["O", 0.1196, 0.8818, 0.5134], ["Ba", 0.3532, 0.2495, 0.6097], ["O", 0.1047, 0.6444, 0.3767], ["Ba", 0.4381, 0.135, 0.3362], ["O", 0.4108, 0.6893, 0.9099], ["O", 0.1565, 0.1611, 0.6077], ["O", 0.2935, 0.2517, 0.8104], ["O", 0.9177, 0.7886, 0.9731], ["Ba", 0.7789, 0.8296, 0.1414], ["Ba", 0.3408, 0.5919, 0.0588], ["Ba", 0.9629, 0.7792, 0.3999], ["Ba", 0.4114, 0.9314, 0.5346], ["O", 0.4484, 0.4145, 0.0806], ["Ba", 0.9333, 0.0987, 0.6478], ["Ti", 0.116, 0.4557, 0.0113], ["O", 0.7341, 0.2338, 0.9886], ["O", 0.8436, 0.7048, 0.539], ["Ba", 0.8702, 0.5923, 0.9846], ["Ba", 0.1449, 0.0592, 0.439], ["O", 0.8173, 0.037, 0.2221], ["Ba", 0.2066, 0.0721, 0.8059]]}, "structure_after_r2scan": {"lattice_angstrom": [[12.255, -0.092, -0.222], [-0.092, 13.533, -0.096], [-0.222, -0.096, 12.578]], "sites_fractional": [["Ba", 0.676, 0.119, 0.1162], ["Ba", 0.3079, 0.2933, 0.0241], ["O", 0.2856, 0.1943, 0.1931], ["O", 0.1118, 0.8, 0.7937], ["Ba", 0.2146, 0.536, 0.4972], ["Ti", 0.1626, 0.8443, 0.6699], ["Ba", 0.318, 0.7636, 0.3507], ["O", 0.5851, 0.2591, 0.2154], ["Ba", 0.1001, 0.3312, 0.7492], ["Ba", 0.5271, 0.8395, 0.155], ["O", 0.9107, 0.6971, 0.2379], ["O", 0.2007, 0.7344, 0.5971], ["Ba", 0.7136, 0.2973, 0.7901], ["Ba", 0.6981, 0.9714, 0.3988], ["O", 0.3183, 0.3779, 0.4223], ["O", 0.5749, 0.0024, 0.2399], ["O", 0.92, 0.9504, 0.3296], ["Ba", 0.464, 0.3957, 0.2752], ["O", 0.1167, 0.3714, 0.1076], ["O", 0.4438, 0.6622, 0.4728], ["Ba", 0.4069, 0.7075, 0.6672], ["O", 0.5951, 0.6144, 0.6888], ["O", 0.6452, 0.4809, 0.8677], ["O", 0.0095, 0.1628, 0.8386], ["O", 0.7331, 0.1443, 0.6661], ["O", 0.7973, 0.6383, 0.8124], ["O", 0.8123, 0.4746, 0.1642], ["O", 0.8394, 0.9417, 0.7723], ["Ba", 0.6323, 0.2404, 0.5323], ["O", 0.5278, 0.3321, 0.6663], ["Ba", 0.9015, 0.774, 0.7171], ["Ba", 0.9446, 0.237, 0.0083], ["Ba", 0.2019, 0.0293, 0.176], ["Ba", 0.1697, 0.6051, 0.7785], ["O", 0.052, 0.1273, 0.2873], ["Ba", 0.0116, 0.5299, 0.243], ["O", 0.984, 0.4102, 0.9156], ["O", 0.4655, 0.1407, 0.5044], ["O", 0.9787, 0.4065, 0.3804], ["Ba", 0.6471, 0.4032, 0.0575], ["O", 0.3363, 0.5301, 0.6657], ["Ba", 0.5944, 0.7178, 0.9027], ["Ba", 0.5183, 0.4898, 0.5378], ["O", 0.2828, 0.9592, 0.3731], ["O", 0.2167, 0.4545, 0.9159], ["O", 0.2859, 0.9201, 0.7019], ["Ba", 0.717, 0.6164, 0.2685], ["Ba", 0.6476, 0.7327, 0.5108], ["O", 0.671, 0.6958, 0.0855], ["O", 0.5953, 0.8979, 0.582], ["O", 0.6673, 0.8029, 0.3231], ["O", 0.0869, 0.5843, 0.0431], ["O", 0.0779, 0.4931, 0.6451], ["Ba", 0.4247, 0.4381, 0.8129], ["O", 0.7566, 0.45, 0.6703], ["Ba", 0.6484, 0.9869, 0.7577], ["Ti", 0.7034, 0.545, 0.756], ["O", 0.3221, 0.7773, 0.1341], ["Ba", 0.3242, 0.8602, 0.9241], ["Ba", 0.1488, 0.2994, 0.3096], ["Ba", 0.7889, 0.3389, 0.3044], ["Ba", 0.9832, 0.953, 0.9339], ["O", 0.8974, 0.0442, 0.115], ["O", 0.5353, 0.8895, 0.9388], ["Ba", 0.1003, 0.7543, 0.1371], ["O", 0.6427, 0.4517, 0.3781], ["O", 0.1879, 0.9936, 0.9822], ["Ti", 0.92, 0.0671, 0.2583], ["Ba", 0.9031, 0.5046, 0.5441], ["O", 0.0503, 0.906, 0.5984], ["Ba", 0.3359, 0.2646, 0.5929], ["O", 0.1473, 0.665, 0.3317], ["Ba", 0.4463, 0.1305, 0.3009], ["O", 0.3811, 0.6713, 0.8799], ["O", 0.1477, 0.1616, 0.61], ["O", 0.2955, 0.2644, 0.8132], ["O", 0.9396, 0.7937, 0.0176], ["Ba", 0.8103, 0.8411, 0.1589], ["Ba", 0.3321, 0.5955, 0.049], ["Ba", 0.9914, 0.7731, 0.4188], ["Ba", 0.4099, 0.9697, 0.5429], ["O", 0.4361, 0.4374, 0.0759], ["Ba", 0.9261, 0.0818, 0.6728], ["Ti", 0.0971, 0.4555, 0.9964], ["O", 0.7399, 0.2504, 0.9837], ["O", 0.8584, 0.6911, 0.5319], ["Ba", 0.8613, 0.6112, 0.0066], ["Ba", 0.1212, 0.0368, 0.4643], ["O", 0.8031, 0.1349, 0.301], ["Ba", 0.2087, 0.0958, 0.8004]]}, "run_times": ["r²SCAN and HSE06 on the channel's crystal in our DFT code (4 atoms): 11 s on 16 vCPUs (Intel Xeon).", "melt and quench of the insulator on the channel with PET-MAD, 10 runs (274 atoms): 467 to 1,248 s each on 16 vCPUs (AMD EPYC, Intel Xeon).", "r²SCAN relaxation of the stack in our DFT code, 10 runs (364 atoms): 700 to 2,162 s each on 16 vCPUs (Intel Xeon).", "melt, quench and vibrations of the glass with PET-MAD, on its energy's gradient, 6 runs (90 atoms): 3,098 to 3,231 s each on 4 vCPUs (AMD EPYC).", "r²SCAN relaxation of the glass in our DFT code, 6 runs (90 atoms): 331 to 1,388 s each on 16 vCPUs (AMD EPYC, Intel Xeon).", "levels of the glass in our DFT code, once with HSE06 and twice with dielectric-dependent PBE0, 6 runs (90 atoms): 268 to 1,055 s each on 16 vCPUs (AMD EPYC, Intel Xeon)."]}